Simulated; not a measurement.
{"formula": "CaAg2SbS4", "space_group": "I-4m2", "property": "Mössbauer parameters", "of": {"nucleus": "121Sb"}, "method": {"name": "r²SCAN", "program": "dft", "known_error": "In our tests its isomer shifts missed 16 measured ones by 0.5 mm/s on average, and its quadrupole couplings missed 83 measured ones of various elements, three of them Sb's, by 10% in the median."}, "notes": ["The parameters are for atoms at rest. Velocities are for the γ ray of 37.13 keV. The coupling is eQVzz, for the ground level's tabulated quadrupole moment Q of −543 mb (Stone, IAEA, INDC(NDS)-0833, 2021).", "The isomer shift is against InSb, from the density at the nucleus by a straight line that is fitted to the measured shifts of 16 sites. In our tests that line put InSb itself at +0.47 mm/s, and not at zero. How well it ranks similar crystals hasn't been tested.", "Spin–orbit coupling is left out, which can move the gradients at and beside Sb. In our tests it moved some heavy elements' by next to nothing, and Bi's in Bi₂Se₃ by over half."], "values": {"sites": {"Sb": {"isomer_shift_mm_per_s": -5.93, "quadrupole_coupling_mm_per_s": 2.14, "Vzz_1e21_V_per_m2": -4.88, "asymmetry": 0, "Vzz_axis": "along c (towards a neighbouring S)"}}}, "structure": {"cell": {"a": 5.409, "c": 11.47}, "sites": [["Ag", "2a", 0, 0, 0], ["Ag", "2c", 0, 0.5, 0.25], ["Ca", "2b", 0, 0, 0.5], ["Sb", "2d", 0, 0.5, 0.75], ["S", "4e", 0, 0, 0.251], ["S", "4f", 0, 0.5, 0.514]], "relaxed_in": "r²SCAN", "starting_structure": "a calculated one from the Alexandria database"}, "ground_state": {"method": "r²SCAN", "program": "dft", "energy_above_hull_meV_per_atom": 70, "magnetic_order": "none"}, "notes_on_the_results": {"notes": ["By Löwdin's projections, Sb's valence shell holds 1.81 s and 2.32 p electrons, of which the p orbital along the axis of Vzz holds 0.80 electrons, and the two across it 0.76 each on average. These counts move charge from anions to cations, so they compare only between sites with like neighbours, and to about 0.03 electron. In our tests an imbalance of under 0.2 electron followed the gradient poorly. In a few test crystals an s electron was worth about −19 mm/s of shift, and a p electron +1."]}, "run_times": {"this_property": ["r²SCAN single point with electric field gradients (8 atoms, 3,087 k-points): 19 s on 16 vCPUs (AMD EPYC).", "r²SCAN single point with electric field gradients (8 atoms, 1,152 k-points): 28 s on 4 vCPUs (AMD EPYC).", "r²SCAN single point (8 atoms, 600 k-points): 21 s on 4 vCPUs (AMD EPYC).", "Together these used 8.3 vCPU-minutes."]}}